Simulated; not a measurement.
{"formula": "Tl5AcSe4", "space_group": "C2/m", "property": "orbital make-up of the electronic states", "method": {"name": "r²SCAN+rVV10, with Löwdin's projections of the states", "program": "our DFT code", "known_error": "In our tests on 61 crystals, our DFT code and VASP agreed within 0.05 eV on a centre and 1 point on a share nine times in ten, but another choice of orbitals often changes a share by 10 to 60% of itself, and typically moves a centre by 0.1 eV, or by 0.3 for an early metal's d and 0.7 for a metal's p."}, "notes": ["Our DFT code projects the states on free atoms' orbitals, made orthogonal by Löwdin's method, and our own script averages over energy, so counts and shares are approximate.", "A shell's centre is the mean energy of the middle 80% of its filled states, over all its element's atoms, and its marks are the means around their 10% and 90% points. Its count includes its share of the bonds, so a formally empty shell has one too.", "Energies are from the valence-band top, and states are counted down to −12 eV, or −17 for Tl 6s, Tl 6p, Ac 6d and Se 4p. A shell may have gaps between its marks, so its centre is a mean and needn't be a level. Weight in a distant band can pull a mark far out, and the centre too.", "The shares of the highest filled and the lowest empty state are means over any states that are degenerate with them. Those within 0.3 eV can differ, since a flatter band nearby can outweigh that state.", "The rest of the states lies in shells that aren't named, such as most elements' outer s, or in no orbital, as between the atoms. Most metals' empty p shells aren't projected on, so their neighbours' counts and shares take in part of that weight.", "The d shell of Ac is wide enough to take in part of the neighbours' states, so its weight in the filled states can be too high.", "The f shell of Ac is empty in the free atom, so its count is mixed in from other states, and its weight in the filled states depends much on the projection.", "These states are calculated without spin–orbit coupling, which would split Se 4p and Tl 6p.", "The remaining notes are on the crystal's structure and ground state.", "Without spin–orbit coupling, a narrow gap in r²SCAN+rVV10 of a compound of Sb, Te, Hg or Tl can be too wide as well as too narrow.", "With spin–orbit coupling a gap in r²SCAN+rVV10 is usually too narrow, so it needn't be nearer the real one than the gap without."], "values": {"filled_shells": {"Tl 6s": {"electrons_per_atom": 1.8, "centre_eV": -4.83, "lower_mark_eV": -6.5, "upper_mark_eV": -1.0}, "Tl 6p": {"electrons_per_atom": 1.1, "centre_eV": null, "lower_mark_eV": null, "upper_mark_eV": -1.0}, "Ac 6d": {"electrons_per_atom": 1.8, "centre_eV": null, "lower_mark_eV": null, "upper_mark_eV": -1.0}, "Ac 5f": {"electrons_per_atom": 0.5, "centre_eV": -2.4, "lower_mark_eV": -8.8, "upper_mark_eV": -0.7}, "Se 4p": {"electrons_per_atom": 4.5, "centre_eV": -1.83, "lower_mark_eV": -4.5, "upper_mark_eV": -0.7}}, "shares_within_0.3_eV_of_the_valence_band_top_percent": {"Se 4p": 59, "Tl 6s": 24, "Tl 6p": 11, "Ac 6d": 3, "Ac 5f": 2, "the rest": 2}, "shares_within_0.3_eV_of_the_conduction_band_bottom_percent": {"Tl 6p": 76, "Se 4p": 9, "Tl 6s": 4, "Ac 5f": 1, "Ac 6d": 1, "the rest": 9}, "shares_of_the_highest_filled_state_percent": {"Se 4p": 55, "Tl 6s": 35, "Tl 6p": 7, "Ac 5f": 2, "the rest": 2}, "shares_of_the_lowest_empty_state_percent": {"Tl 6p": 80, "Se 4p": 6, "Tl 6s": 2, "Ac 5f": 1, "Ac 6d": 1, "the rest": 10}}, "structure": {"cell": {"a": 19.107, "b": 4.499, "c": 8.506, "beta": 118.01}, "sites": [["Tl", "2a", 0, 0, 0], ["Tl", "4i", 0.2859, 0, 0.1793], ["Tl", "4i", 0.3523, 0, 0.7155], ["Ac", "2c", 0, 0, 0.5], ["Se", "4i", 0.1687, 0, 0.5434], ["Se", "4i", 0.4478, 0, 0.2149]], "relaxed_in": "r²SCAN+rVV10", "starting_structure": "a calculated one from the Alexandria database"}, "ground_state": {"method": "r²SCAN+rVV10", "program": "our DFT code", "energy_above_hull_meV_per_atom": 31, "magnetic_order": "none"}, "notes_on_the_results": {"notes": ["Part of Tl 6p lies far down, among the s bands, which pull its lower mark down to −11.6 eV, and can pull its centre too, which comes out at −3.65 eV, so neither is given as a value.", "Part of Ac 6d lies far down, among the s bands, which pull its lower mark down to −12.2 eV, and can pull its centre too, which comes out at −3.58 eV, so neither is given as a value."]}, "run_times": {"this_property": ["Our DFT code, r²SCAN+rVV10 single point with density of states (10 atoms, 196 k-points, 1,352-point k-mesh for the density of states): 95 s on 16 vCPUs (Intel Xeon)."]}}